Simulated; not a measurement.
{"guest": "O", "face": "RhAl(110)", "about": "O on the face and between the atoms under it. That bears on whether it gathers at the face of a growing film of RhAl, or is buried in it. The face was cut from the crystal with a = 2.99 Å, with Al and Rh outermost.", "coverage": "8 O atoms in the cell, or 10.6 on each nm². One goes under the face while the others stay on their sites.", "method": "Plane-wave PAW DFT in VASP 6.6.1, with its usual datasets at 450 eV. rev-vdW-DF2 made the structures, from the proposals of the learned potential PET-MAD. RPBE, BEEF-vdW and r²SCAN+rVV10 are single points on those, with all lengths scaled to each one's own lattice. The face is an ideal one, in a small cell with no other defect, and energies are electronic unless they say otherwise. The slab is Al36Rh36, 10.7 Å thick with its lowest 24 atoms held, in a cell of 0.76 nm² by 24.1 Å. Its k-mesh is 3×3 for structures and 4×4 shifted for energies, which are extrapolated from a Gaussian smearing of 0.2 eV, and have a dipole correction. The slab's runs have no spin, and each state was tested for a magnet from one start in rev-vdW-DF2. Against rev-vdW-DF2's, lengths are +1.1% in RPBE, +0.7% in BEEF-vdW, -0.5% in r²SCAN+rVV10. A depth is measured from the surface that a ball of radius 4 Å traces as it rolls over the film's nuclei. An atom is on the face where that is negative, shallow down to 2.15 Å, and deep from there to 4.3 Å.", "search": "PET-MAD relaxed 64 layers on the lone atom's sites, and DFT 2 of them. The layer is the lowest whose atoms all stay apart and on the face. The atom that goes under is PET-MAD's most weakly bound, among those whose removal moves no other by over 0.9 Å, if there are any. PET-MAD relaxed 397 starts of that atom, on the face and under it, and found 52 minima that leave the other atoms on their sites. DFT relaxed the lowest few of each zone, and also started in up to three shallow holes where PET-MAD has no minimum. A zone's state is the lowest that ended there. Any structure in which whole planes of the film had slid was set aside, even if lower, since these values are for the unfaulted film. PET-MAD then tried 96 bands between near minima, and 48 pushes of the atom. A top is the highest saddle that DFT converged on the lowest route that was found between two states, and was followed down on both sides. A route may begin at any site on the face whose depth is less than −0.8 Å, since moves along the face are taken to be easier. A lower state or route may exist, and a hop this near the face needn't have the bulk's barrier. Last, as a test, each buried state with a film atom over 0.6 Å off its clean site was shaken at random, by about 0.08 Å an atom, and relaxed again. One such shake can miss an unstable state.", "known_errors": ["Our check against measurements, mostly quoted ones, had only lone atoms in pure metals, with no halogen and only two on a lattice site. It added the interstitials' zero-point energies. For the deepest H's energy against the enthalpy of solution in the bulk, in 14 cases (H), rev-vdW-DF2 was off by a mean 0.11 eV (24% of their mean size), and by 21% in the changes between them, which met our mark. The first figure is 42% in RPBE, 52% in BEEF-vdW and 23% in r²SCAN+rVV10. For the face's state against the deepest, beside the enthalpy of segregation, in 15 cases (C, S, Si and H), rev-vdW-DF2 was off by a mean 0.29 eV (23% of their mean size), and by 56% in the changes between them, which missed our mark. The first figure is 25% in RPBE, 25% in BEEF-vdW and 30% in r²SCAN+rVV10. Those on a lattice site were off by 0.70 eV (50%) and 0.75 eV (79%), against measurements that we had marked beforehand as weak.", "For the barriers against measured ones, most of which are of diffusion in the bulk and were set beside the inner hop's, in 15 cases (C, H, N and O), rev-vdW-DF2 was off by a mean 0.24 eV (18% of their mean size), and by 34% in the changes between them, which missed our mark. The first figure is 17% in RPBE, 19% in BEEF-vdW and 19% in r²SCAN+rVV10.", "In random samples, the differences between a case's states and tops moved by a mean 0.01 eV (1% of their mean size) and at most 0.10 eV, in 174 cases, with two more k-points each way in rev-vdW-DF2. Lone atoms' formation energies then moved by a mean 0.01 eV (1% of their mean size) and at most 0.14 eV, in 171 cases. The Bader charges' grid wasn't tested.", "Our DFT code, a second code with its own datasets, differed on the energies between states and tops by a mean 0.02 eV (1% of their mean size) and at most 0.14 eV, in 122 cases, and in r²SCAN+rVV10 by a mean 0.02 eV (1% of their mean size) and at most 0.15 eV, in 122 cases. It didn't repeat the formation energies.", "On lattice sites, a larger slab moved those differences in rev-vdW-DF2 by a mean 0.11 eV (13% of their mean size) and at most 0.53 eV, in 18 cases, and the formation energies by a mean 0.09 eV (5% of their mean size) and at most 0.59 eV, in 20 cases.", "Between the atoms, a larger slab moved those differences in rev-vdW-DF2 by a mean 0.08 eV (4% of their mean size) and at most 0.37 eV, in 9 cases, and the formation energies by a mean 0.05 eV (4% of their mean size) and at most 0.20 eV, in 9 cases.", "With three times the starts, on the same potential, 1 of 119 states and 1 of 15 tops were new or over 0.05 eV lower."], "states": {"on the face": {"mean_formation_energy_eV": {"from": "H2O less H2, in the gas", "rev-vdW-DF2": -0.55, "RPBE": -0.15, "BEEF-vdW": -0.52, "r²SCAN+rVV10": -0.64, "range": "0.49 eV, 105% of their mean size", "signs": "agree"}, "in_rev-vdW-DF2": {"depth_Å": -0.15, "height_over_the_clean_face's_outermost_atoms_Å": 0.93, "nearest_neighbours_Å": {"Al": [1.78, 1.78]}, "nearest_other_guest_Å": 2.87, "bader_charge_e": -1.45, "largest_move_of_a_film_atom_Å": 1.41, "strain_energy_of_the_film_without_its_guests_on_the_structures_mesh_eV": 9.08, "wavenumbers_cm-1": "243 277 731", "it_and_its_neighbours_Å": "O 0.00 0.00 0.93; Al -0.07 -1.75 1.24; Al 0.07 1.75 1.24; O -1.37 2.74 1.18; O 1.50 2.11 2.18; O 2.99 4.22 0.93; O -4.36 -1.49 1.18; O -1.49 -2.12 2.18; O 4.37 1.49 1.18; O 1.39 -2.73 1.18"}}, "shallow": {"in_rev-vdW-DF2": {"depth_Å": 1.13, "height_over_the_clean_face's_outermost_atoms_Å": -0.98, "nearest_neighbours_Å": {"Al": [1.87, 1.87, 2.08], "Rh": [2.12]}, "nearest_other_guest_Å": 2.62, "bader_charge_e": -1.49, "largest_move_of_a_film_atom_Å": 1.59, "strain_energy_of_the_film_without_its_guests_on_the_structures_mesh_eV": 8.01, "wavenumbers_cm-1": "285 428 556", "it_and_its_neighbours_Å": "O 0.00 0.00 -0.98; Al 0.27 0.70 0.73; Al -1.10 0.94 -2.16; Al -0.03 -1.78 -2.06; Rh 1.55 0.31 -2.40; O -4.11 1.36 1.21; O -1.35 0.07 1.26; O 0.31 2.50 0.95; O 2.11 -3.16 1.29; O 1.95 4.74 2.20; O 1.78 -0.13 1.05; O -1.01 -4.22 1.35"}}, "deep": {"in_rev-vdW-DF2": {"depth_Å": 2.95, "height_over_the_clean_face's_outermost_atoms_Å": -3.06, "nearest_neighbours_Å": {"Al": [1.8, 1.81], "Rh": [2.08, 2.13]}, "nearest_other_guest_Å": 4.81, "bader_charge_e": -1.44, "largest_move_of_a_film_atom_Å": 1.57, "strain_energy_of_the_film_without_its_guests_on_the_structures_mesh_eV": 8.02, "wavenumbers_cm-1": "313 504 581", "it_and_its_neighbours_Å": "O 0.00 0.00 -3.06; Al 1.17 -0.50 -4.33; Al -0.92 -1.29 -2.17; Rh 0.70 1.28 -1.58; Rh -1.55 0.21 -4.51; O 1.17 -2.13 1.27; O 4.05 -2.98 0.94; O -3.27 -0.72 0.97; O 4.45 2.00 1.37; O -1.59 1.63 2.03; O -1.94 -3.50 1.16; O 1.35 0.80 1.49"}}}, "doubts": ["Some of these results are doubtful; see the notes after them."], "notes_on_the_results": {"doubts": ["The layer has rebuilt the face, with one of the film's atoms 1.4 Å off its clean site. The film's sites are counted from that form, and other such forms may be lower.", "The shallow state has a whole plane of the film shifted sideways by 0.5 Å, so its energy may depend on the slab's size.", "The shallow state isn't the lowest that was found. A structure with a further guest on another site lies 0.07 eV lower, in rev-vdW-DF2 on the structures' mesh, and such structures weren't sought for themselves.", "The deep state has a whole plane of the film shifted sideways by 0.4 Å, so its energy may depend on the slab's size."]}, "run_times": ["rev-vdW-DF2 single points on a crystal at several volumes in VASP (2 atoms): 419 s on 16 vCPUs (AMD EPYC).", "RPBE single points on a crystal at several volumes in VASP (2 atoms): 27 s on 16 vCPUs (AMD EPYC).", "BEEF-vdW single points on a crystal at several volumes in VASP (2 atoms): 402 s on 16 vCPUs (AMD EPYC).", "r²SCAN+rVV10 single points on a crystal at several volumes in VASP (2 atoms): 111 s on 16 vCPUs (AMD EPYC).", "a search with the learned potential PET-MAD, 9 runs (72 to 80 atoms): 25 to 3,867 s each on 16 vCPUs (AMD EPYC, Intel Xeon).", "rev-vdW-DF2 relaxation of a slab in VASP, with the learned potential PET-MAD choosing the steps, 17 runs (72 to 80 atoms): 937 to 2,547 s each on 16 vCPUs (AMD EPYC, Intel Xeon).", "rev-vdW-DF2 single point on a slab in VASP, with Bader's charges by critic2, 9 runs (72 to 80 atoms): 408 to 997 s each on 16 vCPUs (AMD EPYC, Intel Xeon).", "RPBE, BEEF-vdW and r²SCAN+rVV10 single points on a slab in VASP, 6 runs (72 to 80 atoms): 3,312 to 5,424 s each on 16 vCPUs (AMD EPYC, Intel Xeon).", "rev-vdW-DF2 test for spin in VASP (72 atoms): 9,857 s on 16 vCPUs (AMD EPYC).", "rev-vdW-DF2 test for spin, force constants of a guest, and single point without it in VASP, 6 runs (80 atoms): 2,346 to 4,228 s each on 16 vCPUs (AMD EPYC, Intel Xeon).", "rev-vdW-DF2 search for a saddle in VASP, with the learned potential PET-MAD choosing the steps, 10 runs (80 atoms): 1,666 to 3,166 s each on 16 vCPUs (AMD EPYC, Intel Xeon).", "rev-vdW-DF2 relaxations from a saddle's two sides in VASP, with the learned potential PET-MAD choosing the steps, 2 runs (80 atoms): 1,308 to 4,453 s each on 16 vCPUs (AMD EPYC, Intel Xeon).", "rev-vdW-DF2 band between two minima in VASP, with the learned potential PET-MAD choosing the steps (80 atoms): 7,991 s on 32 vCPUs (AMD EPYC).", "rev-vdW-DF2 relaxation of a molecule, and its single points in four functionals, in VASP, 2 runs (2 to 3 atoms): 132 to 209 s each on 16 vCPUs (AMD EPYC)."]}